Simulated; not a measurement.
{"formula": "Ag2WSe4", "space_group": "I-42m", "property": "orbital make-up of the electronic states", "method": {"name": "r²SCAN+rVV10, with Löwdin's projections of the states", "program": "our DFT code", "known_error": "In our tests on 61 crystals, our DFT code and VASP agreed within 0.05 eV on a centre and 1 point on a share nine times in ten, but another choice of orbitals often changes a share by 10 to 60% of itself, and typically moves a centre by 0.1 eV, or by 0.3 for an early metal's d and 0.7 for a metal's p."}, "notes": ["Our DFT code projects the states on free atoms' orbitals, made orthogonal by Löwdin's method, and our own script averages over energy, so counts and shares are approximate.", "A shell's centre is the mean energy of the middle 80% of its filled states, over all its element's atoms, and its marks are the means around their 10% and 90% points. Its count includes its share of the bonds, so a formally empty shell has one too.", "Energies are from the valence-band top, and states are counted down to −12 eV, or −17 for W 5d and Se 4p. A shell may have gaps between its marks, so its centre is a mean and needn't be a level. Weight in a distant band can pull a mark far out, and the centre too.", "The shares of the highest filled and the lowest empty state are means over any states that are degenerate with them. Those within 0.3 eV can differ, since a flatter band nearby can outweigh that state.", "The rest of the states lies in shells that aren't named, such as most elements' outer s, or in no orbital, as between the atoms. Most metals' empty p shells aren't projected on, so their neighbours' counts and shares take in part of that weight.", "These states are calculated without spin–orbit coupling, which would split Se 4p and W 5d.", "The remaining notes are on the crystal's structure and ground state.", "r²SCAN+rVV10 puts Cu's and Ag's filled d levels too high, so such a compound's gap is typically 0.6 to 1.1 eV too narrow, and can close."], "values": {"filled_shells": {"Ag 4d": {"electrons_per_atom": 9.7, "centre_eV": -4.18, "lower_mark_eV": -5.3, "upper_mark_eV": -2.3}, "W 5d": {"electrons_per_atom": 4.8, "centre_eV": -3.53, "lower_mark_eV": null, "upper_mark_eV": -2.2}, "Se 4p": {"electrons_per_atom": 4.5, "centre_eV": -2.92, "lower_mark_eV": -5.2, "upper_mark_eV": -0.7}}, "shares_within_0.3_eV_of_the_valence_band_top_percent": {"Se 4p": 77, "Ag 4d": 20, "W 5d": 1, "the rest": 2}, "shares_within_0.3_eV_of_the_conduction_band_bottom_percent": {"W 5d": 55, "Se 4p": 32, "Ag 4d": 6, "the rest": 7}, "shares_of_the_highest_filled_state_percent": {"Se 4p": 77, "Ag 4d": 22, "the rest": 1}, "shares_of_the_lowest_empty_state_percent": {"W 5d": 66, "Se 4p": 20, "Ag 4d": 10, "the rest": 3}}, "structure": {"cell": {"a": 5.991, "c": 10.372}, "sites": [["Ag", "4c", 0, 0.5, 0], ["W", "2a", 0, 0, 0], ["Se", "8i", 0.218, 0.218, 0.1437]], "relaxed_in": "r²SCAN+rVV10", "starting_structure": "a calculated one, made by putting other elements into a structure from the Materials Project or the Crystallography Open Database and relaxing it with the learned potential PET-OMat"}, "ground_state": {"method": "r²SCAN+rVV10", "program": "our DFT code", "energy_above_hull_meV_per_atom": 94, "magnetic_order": "none"}, "notes_on_the_results": {"notes": ["Part of W 5d lies far down, among the s bands, which pull its lower mark down to −7.9 eV, so that isn't given as a value."]}, "run_times": {"this_property": ["Our DFT code, r²SCAN+rVV10 single point with density of states (7 atoms, 5×5×5 k-mesh, 11×11×11 k-mesh for the density of states): 20 s on 16 vCPUs (AMD EPYC)."]}}